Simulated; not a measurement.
{"material": "amorphous SiO₂/largely crystalline HfO₂ with an oxide layer of 50% Al and 50% Zr", "family": "dipole layers between amorphous silica and largely crystalline hafnia", "design": {"dopant": "Al", "codopant": "Zr", "share": 50}, "added_cations_1e14_per_cm2": {"Al": 3.63, "Zr": 3.63}, "method": "Learned potentials made this structure. NEP89 quenched the two films, and PET-MAD relaxed them, and then, with every mass set to 25 u, melted the middle of the stack at 5000 K, held it at 3200 K for 4.5 ps, cooled it to 1400 K in 9 ps and then to 100 K, and relaxed it. r²SCAN at 500 eV (PAW, Γ point, dipole correction) then relaxed it for up to 12 steps, towards 0.12 eV/Å. Atoms tagged 0 stayed where the potentials put them, and those tagged 2 moved as one body. The undoped stacks' and crystalline oxides' values were calculated beforehand in the DFT code, with the same PAW files. A threshold shift is the vacuum step of a blank, which is the same stack with a layer of HfO₂, less this stack's.", "check_against_measurements": "This method missed its check: for six elements, differences between mean shifts were 0.32 V off, where 0.25 was allowed and predicting no change gives 0.44. That supports a large change's direction, and not its size. The other quantities are unchecked. Measured with Al alone, in other stacks: +40 mV for each 10¹⁴/cm² (Suarez-Segovia et al., IEEE Electron Device Letters), and +0.12 V for 0.56 nm of its oxide (Zheng et al., IEEE Transactions on Electron Devices, 2022). No measured shift was compared for Zr.", "limits": "There is no silicon channel, gate metal or fixed charge, and the layer was put at the interface by hand. The potentials have no explicit long-range electrostatics. PET-MAD's energies favour large dipoles more than r²SCAN's do, so it probably exaggerates differences between layers. The slab's free faces can set its gap. The melt's height is fixed by an assumed volume for each oxide, which the added thickness mostly repeats.", "note": "This is one small glass. Its step scatters from glass to glass by 0.6 to 1.2 V, depending on the layer, so only the mean of many is a prediction. A state's shares are as the DFT code divides it among the atoms, and another division would give other shares.", "zero_of_the_shifts": "The blank only adds HfO₂ to HfO₂, which should shift nothing, yet its vacuum step lies 0.26 ± 0.05 V from that of the stack with no layer, for an unknown cause. So the zero of these shifts is unsure by about that much, and those from the blank were mostly more negative than the measured ones.", "threshold_shift_of_all_cells_V": {"mean": 0.092, "standard_error": 0.076, "cells": 128, "mean_from_the_stack_with_no_layer": 0.357}, "r2SCAN": {"vacuum_step_hafnia_less_silica_eV": -1.361, "slab_gap_eV": 4.415, "highest_filled_state_shares": {"O": 0.95, "Si": 0.0, "Hf": 0.04, "Zr": 0.0, "Al": 0.0}, "lowest_empty_state_shares": {"O": 0.32, "Si": 0.01, "Hf": 0.12, "Zr": 0.54, "Al": 0.01}, "threshold_shift_V": -0.021, "largest_force_left_eV_per_angstrom": 0.038, "dopants": {"Al": {"effective_coordination_number": 4.33, "oxygen_bond_angstrom": 1.795, "share_of_its_oxygens_on_Si": 0.29, "share_of_its_oxygens_on_Hf": 0.71}, "Zr": {"effective_coordination_number": 4.8, "oxygen_bond_angstrom": 2.042, "share_of_its_oxygens_on_Si": 0.44, "share_of_its_oxygens_on_Hf": 0.56}}, "Si_O_Si_bridges": 41, "oxygens_on_one_Si": 14, "O_O_bonds": 0}, "structure_from_the_learned_potentials": {"cell_angstrom": [10.5, 10.5, 29.0], "elements": "O O O O O O O O Si O Si O O O Si O Si O O Si O Si O O Si Si Si O O O Si O O O Si O Si O O O Si O O O O O O O O Si Si Si Si O Si O O O O Si O O Si O Si O Si O O O Si Si Hf O O Hf Hf O O O O Hf O O O O O Hf O Hf O O O O Hf O O Hf O Hf O Hf O O O O O O Hf O O O O Hf Hf Hf O Hf O O Hf O O O Hf O Hf O O O Hf Hf O O Hf O Hf O O O Hf O Hf O O O O Zr O Zr O Zr O O O O Al Al Al O Al O O O Zr O", "tags": "0010101011011011001010000001111001010101011010001010001011110011101010112121222212122121111211212112121222112222121121221121221221221121111212111111111111111111111111", "positions_angstrom": [[5.346, 7.885, 5.639], [6.791, 5.822, 6.04], [6.886, 0.646, 16.06], [0.037, 2.566, 6.855], [8.071, 7.311, 11.817], [3.437, 4.273, 8.274], [9.138, 5.722, 13.889], [1.665, 0.792, 5.887], [2.786, 9.551, 10.576], [6.281, 0.311, 10.28], [1.586, 2.216, 6.649], [7.458, 5.571, 10.036], [1.382, 10.287, 10.073], [2.336, 8.826, 7.385], [7.576, 10.193, 9.465], [1.818, 3.462, 10.18], [7.77, 0.373, 6.488], [4.191, 5.452, 6.016], [6.113, 3.236, 15.524], [1.474, 7.513, 7.862], [5.464, 1.913, 12.185], [8.383, 5.905, 6.309], [7.542, 0.557, 8.083], [5.347, 9.317, 7.836], [9.937, 8.491, 6.099], [5.214, 8.133, 8.95], [2.143, 9.734, 6.024], [2.61, 5.906, 11.602], [5.635, 7.433, 10.433], [3.753, 8.742, 9.558], [10.447, 0.337, 10.725], [5.153, 6.782, 8.035], [8.458, 3.424, 8.174], [10.299, 1.919, 10.429], [2.932, 2.97, 9.089], [3.773, 0.128, 11.299], [5.375, 6.476, 6.438], [5.549, 9.224, 14.9], [8.534, 5.994, 7.934], [2.204, 8.455, 11.651], [9.028, 3.075, 6.676], [0.074, 10.269, 15.056], [9.848, 4.512, 9.962], [8.937, 9.77, 6.189], [0.123, 6.748, 11.703], [9.098, 7.178, 5.562], [3.725, 9.862, 5.583], [1.899, 6.135, 7.082], [9.072, 10.244, 10.059], [8.52, 4.809, 9.045], [7.222, 7.152, 10.438], [2.922, 4.879, 6.843], [5.168, 9.394, 6.207], [10.449, 7.977, 7.554], [7.081, 9.689, 15.173], [0.84, 8.941, 5.32], [7.407, 8.5, 9.343], [0.097, 3.686, 12.368], [10.385, 10.483, 12.272], [0.281, 3.421, 10.768], [6.382, 10.398, 5.774], [2.355, 1.893, 8.036], [1.596, 7.051, 11.075], [4.232, 2.228, 9.815], [7.336, 2.278, 16.1], [8.192, 1.866, 5.98], [4.965, 1.16, 10.837], [2.261, 3.598, 6.051], [1.513, 7.148, 9.455], [8.988, 4.465, 5.825], [3.267, 5.77, 13.082], [9.387, 6.919, 12.723], [3.95, 2.49, 23.255], [4.034, 4.401, 19.351], [2.661, 4.243, 23.625], [5.492, 7.832, 18.432], [1.285, 4.242, 22.155], [0.162, 9.492, 21.858], [7.942, 5.985, 21.664], [7.937, 9.487, 21.664], [4.35, 2.378, 17.746], [3.947, 9.49, 23.255], [8.878, 5.686, 17.457], [5.416, 5.991, 21.857], [5.101, 7.74, 23.676], [6.832, 4.162, 19.987], [2.688, 9.49, 21.672], [4.884, 4.471, 17.531], [6.3, 5.962, 17.955], [2.535, 2.329, 16.207], [9.252, 0.703, 19.858], [7.906, 7.739, 23.616], [6.714, 0.97, 19.973], [2.811, 8.255, 15.425], [1.284, 7.743, 22.157], [9.323, 7.514, 19.361], [2.656, 0.74, 23.626], [2.978, 9.54, 19.55], [1.476, 7.764, 20.121], [3.952, 5.99, 23.253], [9.883, 2.359, 18.172], [6.536, 4.242, 22.15], [4.068, 0.827, 19.733], [10.347, 7.743, 23.68], [5.103, 4.241, 23.677], [2.658, 7.743, 23.628], [10.145, 9.593, 18.216], [1.553, 4.293, 20.063], [9.195, 9.49, 23.248], [2.692, 5.994, 21.671], [0.165, 2.493, 21.859], [5.411, 9.492, 21.86], [1.248, 6.121, 18.195], [9.197, 2.491, 23.248], [5.609, 0.729, 18.342], [1.342, 9.485, 16.226], [5.098, 0.742, 23.679], [2.943, 2.587, 19.538], [7.905, 0.743, 23.613], [10.345, 0.741, 23.677], [2.138, 6.162, 16.154], [3.814, 1.573, 14.867], [7.908, 4.244, 23.625], [0.35, 7.628, 16.426], [6.528, 0.742, 22.147], [7.939, 2.499, 21.664], [8.412, 9.36, 19.55], [0.168, 5.993, 21.864], [10.35, 4.24, 23.678], [1.527, 0.788, 19.876], [1.282, 0.742, 22.155], [9.197, 5.989, 23.25], [1.648, 0.744, 17.176], [3.382, 4.38, 16.153], [6.531, 7.742, 22.146], [6.809, 7.626, 19.99], [2.761, 6.074, 19.585], [1.838, 3.174, 17.944], [1.98, 8.723, 18.032], [2.69, 2.488, 21.673], [7.901, 5.841, 19.394], [5.413, 2.492, 21.859], [8.228, 2.507, 19.573], [9.303, 4.341, 19.695], [7.147, 2.432, 17.745], [7.917, 10.16, 13.903], [9.68, 8.076, 13.805], [9.147, 6.836, 15.778], [1.173, 2.632, 14.872], [0.11, 4.3, 18.176], [8.666, 2.756, 15.314], [4.927, 2.773, 13.864], [7.802, 8.346, 15.877], [4.437, 9.564, 17.991], [4.032, 4.353, 13.205], [4.084, 7.745, 19.844], [4.233, 8.284, 14.441], [0.181, 0.788, 18.638], [9.626, 9.867, 13.677], [4.343, 6.949, 13.417], [0.441, 7.879, 18.592], [0.372, 4.95, 16.01], [3.818, 6.386, 17.594], [6.892, 9.465, 18.261], [10.216, 3.751, 14.347], [2.073, 5.866, 14.189]]}, "structure_after_r2SCAN": {"cell_angstrom": [10.5, 10.5, 29.0], "elements": "O O O O O O O O Si O Si O O O Si O Si O O Si O Si O O Si Si Si O O O Si O O O Si O Si O O O Si O O O O O O O O Si Si Si Si O Si O O O O Si O O Si O Si O Si O O O Si Si Hf O O Hf Hf O O O O Hf O O O O O Hf O Hf O O O O Hf O O Hf O Hf O Hf O O O O O O Hf O O O O Hf Hf Hf O Hf O O Hf O O O Hf O Hf O O O Hf Hf O O Hf O Hf O O O Hf O Hf O O O O Zr O Zr O Zr O O O O Al Al Al O Al O O O Zr O", "tags": "0010101011011011001010000001111001010101011010001010001011110011101010112121222212122121111211212112121222112222121121221121221221221121111212111111111111111111111111", "positions_angstrom": [[5.346, 7.885, 5.639], [6.791, 5.822, 6.04], [7.065, 1.003, 15.65], [0.037, 2.566, 6.855], [8.204, 7.416, 11.698], [3.437, 4.273, 8.274], [9.266, 5.972, 13.803], [1.665, 0.792, 5.887], [2.822, 9.615, 10.528], [6.31, 0.213, 10.229], [1.586, 2.216, 6.649], [7.482, 5.577, 10.051], [1.471, 10.364, 9.93], [2.336, 8.826, 7.385], [7.649, 10.166, 9.435], [1.879, 3.497, 10.2], [7.77, 0.373, 6.488], [4.191, 5.452, 6.016], [6.463, 3.594, 15.16], [1.474, 7.513, 7.862], [5.642, 1.97, 11.994], [8.383, 5.905, 6.309], [7.542, 0.557, 8.083], [5.347, 9.317, 7.836], [9.937, 8.491, 6.099], [5.214, 8.133, 8.95], [2.143, 9.734, 6.024], [2.847, 6.058, 11.404], [5.752, 7.527, 10.404], [3.771, 8.726, 9.566], [10.542, 0.446, 10.563], [5.153, 6.782, 8.035], [8.458, 3.424, 8.174], [10.329, 2.005, 10.19], [2.932, 2.97, 9.089], [3.843, 0.145, 11.284], [5.375, 6.476, 6.438], [5.666, 9.548, 14.591], [8.534, 5.994, 7.934], [2.196, 8.563, 11.618], [9.028, 3.075, 6.676], [0.053, 10.625, 14.872], [9.917, 4.591, 9.853], [8.937, 9.77, 6.189], [0.26, 6.739, 11.657], [9.098, 7.178, 5.562], [3.725, 9.862, 5.583], [1.899, 6.135, 7.082], [9.148, 10.28, 10.021], [8.52, 4.809, 9.045], [7.332, 7.201, 10.35], [2.922, 4.879, 6.843], [5.168, 9.394, 6.207], [10.449, 7.977, 7.554], [7.201, 10.011, 14.834], [0.84, 8.941, 5.32], [7.586, 8.488, 9.26], [0.087, 3.761, 12.221], [10.603, 10.718, 12.124], [0.308, 3.476, 10.65], [6.382, 10.398, 5.774], [2.355, 1.893, 8.036], [1.7, 7.123, 11.024], [4.25, 2.196, 9.748], [7.613, 2.586, 15.766], [8.192, 1.866, 5.98], [5.036, 1.147, 10.746], [2.261, 3.598, 6.051], [1.526, 7.196, 9.431], [8.988, 4.465, 5.825], [3.496, 5.961, 12.89], [9.517, 7.093, 12.601], [4.213, 3.014, 22.897], [4.291, 4.947, 19.035], [2.924, 4.767, 23.267], [5.768, 8.358, 18.059], [1.547, 4.766, 21.797], [0.425, 10.016, 21.5], [8.205, 6.509, 21.306], [8.199, 10.011, 21.306], [4.671, 2.918, 17.466], [4.209, 10.014, 22.897], [9.129, 6.068, 17.206], [5.678, 6.515, 21.499], [5.364, 8.264, 23.318], [7.063, 4.653, 19.584], [2.951, 10.014, 21.314], [5.154, 5.011, 17.246], [6.58, 6.489, 17.587], [2.837, 2.796, 15.932], [9.531, 1.192, 19.511], [8.169, 8.263, 23.258], [6.975, 1.485, 19.657], [2.887, 8.641, 15.015], [1.546, 8.267, 21.798], [9.593, 8.006, 18.985], [2.918, 1.264, 23.268], [3.227, 10.043, 19.177], [1.736, 8.296, 19.759], [4.215, 6.514, 22.895], [10.156, 2.863, 17.855], [6.798, 4.766, 21.792], [4.333, 1.318, 19.403], [10.61, 8.267, 23.322], [5.365, 4.765, 23.319], [2.921, 8.267, 23.27], [10.436, 10.09, 17.87], [1.815, 4.824, 19.721], [9.458, 10.014, 22.889], [2.955, 6.518, 21.313], [0.427, 3.016, 21.501], [5.674, 10.016, 21.502], [1.535, 6.605, 17.874], [9.46, 3.015, 22.89], [5.874, 1.228, 18.029], [1.487, 9.947, 15.905], [5.361, 1.266, 23.321], [3.26, 3.096, 19.226], [8.168, 1.267, 23.254], [10.608, 1.265, 23.318], [2.363, 6.591, 15.847], [4.119, 1.891, 14.702], [8.171, 4.768, 23.267], [0.506, 8.07, 16.194], [6.791, 1.266, 21.789], [8.202, 3.023, 21.306], [8.698, 9.854, 19.201], [0.43, 6.517, 21.506], [10.612, 4.764, 23.32], [1.796, 1.29, 19.525], [1.544, 1.266, 21.796], [9.459, 6.513, 22.892], [1.861, 1.21, 16.82], [3.638, 4.847, 15.897], [6.794, 8.266, 21.788], [7.079, 8.136, 19.629], [3.047, 6.624, 19.24], [2.119, 3.592, 17.674], [2.262, 9.187, 17.649], [2.953, 3.012, 21.315], [8.159, 6.325, 19.068], [5.675, 3.016, 21.501], [8.507, 2.986, 19.228], [9.558, 4.818, 19.43], [7.452, 2.74, 17.398], [8.013, 10.385, 13.518], [9.838, 8.332, 13.584], [9.31, 7.232, 15.572], [1.525, 3.031, 14.557], [0.416, 4.772, 17.947], [8.995, 2.986, 15.057], [5.236, 2.994, 13.611], [7.916, 8.714, 15.613], [4.704, 10.077, 17.638], [4.28, 4.556, 12.995], [4.362, 8.27, 19.485], [4.356, 8.613, 14.107], [0.461, 1.291, 18.284], [9.732, 10.121, 13.457], [4.538, 7.158, 13.266], [0.707, 8.361, 18.217], [0.642, 5.335, 15.805], [4.095, 6.903, 17.242], [7.176, 9.992, 17.933], [10.465, 4.068, 14.182], [2.239, 6.085, 13.918]]}, "run_times": ["melt and quench of 2 cells with the learned potential PET-MAD, 64 runs (166 atoms): 2,160 to 4,729 s each on 4 vCPUs (Intel Xeon).", "r²SCAN relaxation, 128 runs (166 atoms): 83 to 837 s each on 16 vCPUs (AMD EPYC, Intel Xeon).", "HSE06 single point, 4 runs (166 atoms): 379 to 714 s each on 16 vCPUs (AMD EPYC, Intel Xeon)."]}